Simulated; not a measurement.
{"formula": "Sc3RuSi3", "space_group": "C2/m", "property": "relaxed structure and formation energy", "method": {"name": "r²SCAN", "program": "dft", "known_error": "On alloys and other crystals with few anions or none in our tests, it missed measured formation enthalpies by 0.05 eV per atom and volumes by 1.5% on average. Its competing phases and elements may have used any of our builds. Put on one zero, their energies agreed within 0.13 meV per atom in nine of ten, but about one magnetic run in fifty ended in another state."}, "notes": ["A learned potential took the relaxation's first steps, and DFT finished it. No distortion of lower symmetry was looked for, except any that an order of spins or orbitals brings, so the crystal may be unstable against one.", "The hull is built from a list of measured and predicted phases of these elements, in the same method. Most of those were relaxed by a learned potential and then loosely by DFT, which in a few left the potential's cell as it was.", "In our tests the cohesive energies of 22 transition metals missed by 0.4 eV per atom on average, and a compound carries its elements' errors in proportion.", "The states at the Fermi level are averaged over about 0.1 eV.", "A label such as Sc1 counts that element's sites, in the structure's order.", "The formation energy is relative to hcp Sc (ferromagnetic in r²SCAN, unlike the real metal; the moments lower that metal by about 40 meV per Sc atom), hcp Ru and diamond Si."], "structure": {"cell": {"a": 10, "b": 4.038, "c": 12.901, "beta": 110.47}, "sites": [["Sc", "4i", 0.0194, 0, 0.3744], ["Sc", "4i", 0.1011, 0, 0.9211], ["Sc", "4i", 0.2415, 0, 0.2264], ["Ru", "4i", 0.2536, 0, 0.5888], ["Si", "4i", 0.3686, 0, 0.4552], ["Si", "4i", 0.3834, 0, 0.926], ["Si", "4i", 0.4571, 0, 0.7644]], "relaxed_in": "r²SCAN", "before_relaxation": {"source": "a calculated one from the Alexandria database", "space_group": "C2/m", "cell": {"a": 10.021, "b": 4.045, "c": 12.907, "beta": 110.35}, "sites": [["Sc", "4i", 0.0184, 0, 0.3736], ["Sc", "4i", 0.1016, 0, 0.9213], ["Sc", "4i", 0.2411, 0, 0.2259], ["Ru", "4i", 0.2542, 0, 0.5896], ["Si", "4i", 0.3695, 0, 0.4547], ["Si", "4i", 0.3832, 0, 0.9264], ["Si", "4i", 0.4585, 0, 0.7653]]}}, "values": {"formation_energy_eV_per_atom": -0.912, "energy_above_hull_meV_per_atom": 9, "cohesive_energy_eV_per_atom": 5.54, "band_gap_eV": 0.0, "states_at_fermi_level_per_eV_per_atom": 0.42, "unenhanced_sommerfeld_coefficient_mJ_per_K2_per_mol_of_atoms": 0.99, "density_g_per_cm3": 4.36, "volume_Å3_per_atom": 17.43, "magnetic_order": "none", "dimensions_of_bonding": 3, "is_polar": false, "nearest_neighbours_Å": {"Ru–Si": 2.33, "Si–Si": 2.44, "Sc–Si": 2.76}, "neighbours": {"Sc1": "6 Si (2 at 2.76, 2 at 2.91 and 2 at 2.92 Å), 4 Ru (2 at 2.93 and 2 at 2.95 Å) and 5 Sc (2 at 3.40, 2 at 3.43 and 1 at 3.57 Å) [1 more Si at 3.28 Å]", "Sc2": "7 Si at 2.79 to 2.99 Å and 8 Sc at 3.29 to 3.69 Å", "Sc3": "6 Si at 2.78 to 2.97 Å, 2 Ru at 3.11 Å and 7 Sc at 3.29 to 3.69 Å", "Ru": "4 Si (2 at 2.33, 1 at 2.38 and 1 at 2.46 Å), 6 Sc (2 at 2.93, 2 at 2.95 and 2 at 3.11 Å) and 2 Ru at 3.04 Å", "Si1": "3 Ru (2 at 2.33 and 1 at 2.38 Å), 1 Si at 2.47 Å and 5 Sc (1 at 2.78, 2 at 2.91 and 2 at 2.92 Å)", "Si2": "2 Si at 2.44 Å (100° apart) and 7 Sc (4 at 2.79, 1 at 2.80 and 2 at 2.99 Å)", "Si3": "1 Si at 2.44 Å, 1 Ru at 2.46 Å (Si–Si–Ru 113°) and 7 Sc (2 at 2.76, 4 at 2.86 and 1 at 2.97 Å)"}, "lowest_mixture_of_other_formulas": [{"formula": "Sc2RuSi2", "space_group": "C2/m", "share_of_atoms": 0.714, "formation_energy_eV_per_atom": -0.933, "structure_is_from": "the Materials Project"}, {"formula": "ScSi", "space_group": "Cmcm", "share_of_atoms": 0.286, "formation_energy_eV_per_atom": -0.87, "structure_is_from": "the Materials Project"}], "energy_above_that_mixture_meV_per_atom": 2}, "notes_on_the_results": {"notes": ["The crystal lies 9 meV per atom above another structure of this formula, one from the Materials Project in space group Pnma. That structure has a formation energy of −0.921 eV per atom and 17.1 Å³ per atom, and is listed with 28 atoms in its primitive cell. On its own mesh of k-points, that structure's gap is zero in r²SCAN. The Materials Project or the COD lists a sample in that space group.", "No lower state came from starting with parallel or opposed spins."]}, "run_times": {"relaxation_and_ground_state": ["The learned potential PET-MAD, first guess at the structure, which DFT may not use (14 atoms): 11 s on 4 vCPUs (AMD EPYC).", "r²SCAN single point, 2 runs (14 atoms): 15 s (144 k-points, light settings) and 21 s (36 k-points, spin-polarised) on 4 vCPUs (AMD EPYC).", "r²SCAN single point, 9 runs: from 9 s (14 atoms, 144 k-points, spin-polarised, light settings) to 26 s (28 atoms, 72 k-points, spin-polarised, light settings) on 16 vCPUs (AMD EPYC), summing to 2.2 min.", "r²SCAN relaxation (14 atoms, 180 k-points, 7 steps): 19 s on 16 vCPUs (AMD EPYC).", "r²SCAN single point with band energies (14 atoms, 225 k-points, bands at 252 k-points): 18 s on 16 vCPUs (AMD EPYC).", "Together these used 49 vCPU-minutes."]}}